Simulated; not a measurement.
{"formula": "Y3ZrIr4", "space_group": "P4/mmm", "property": "electric field gradients and quadrupole couplings", "method": {"name": "r²SCAN", "program": "dft", "known_error": "These runs use's own PAW data, which differ from the ground state's."}, "notes": ["The gradients are for atoms at rest. Vzz is the tensor's principal value of largest size. A coupling is the size of eQVzz/h, for the isotope's tabulated quadrupole moment Q (Stone, IAEA, INDC(NDS)-0833, 2021). A site's number counts its element's sites in the structure's order.", "Spin–orbit coupling is left out, which can move the gradients at and beside Ir. In our tests it moved some heavy elements' by next to nothing, and Bi's in Bi₂Se₃ by over half."], "caution": "Some of these results are doubtful; see the notes after them.", "structure": {"cell": {"a": 3.317, "c": 14.146}, "sites": [["Y", "1a", 0, 0, 0], ["Y", "2g", 0, 0, 0.2526], ["Zr", "1b", 0, 0, 0.5], ["Ir", "2h", 0.5, 0.5, 0.1283], ["Ir", "2h", 0.5, 0.5, 0.3906]], "relaxed_in": "r²SCAN", "starting_structure": "a calculated one from the Alexandria database"}, "values": {"sites": {"Y1": {"Vzz_1e21_V_per_m2": -4.59, "asymmetry": 0.0}, "Y2": {"Vzz_1e21_V_per_m2": -3.59, "asymmetry": 0.0}, "Zr": {"Vzz_1e21_V_per_m2": 0.85, "asymmetry": 0.0, "isotope": "91Zr", "quadrupole_coupling_size_MHz": 3.62, "highest_NQR_line_MHz": 1.08}, "Ir1": {"Vzz_1e21_V_per_m2": 11.5, "asymmetry": 0.0, "Vzz_axis": "along c", "isotope": "191Ir", "quadrupole_coupling_size_MHz": 228, "highest_NQR_line_MHz": 114}, "Ir2": {"Vzz_1e21_V_per_m2": -4.83, "asymmetry": 0.0, "Vzz_axis": "along c (towards a neighbouring Ir)", "isotope": "191Ir", "quadrupole_coupling_size_MHz": 95.3, "highest_NQR_line_MHz": 47.7}}}, "ground_state": {"method": "r²SCAN", "program": "dft", "energy_above_hull_meV_per_atom": 24, "magnetic_order": "none"}, "notes_on_the_results": {"notes": ["By Löwdin's projections in the DFT code, Ir1's d orbitals hold 8.13 electrons, and dxy + dx²−y² − (dxz + dyz)/2 − dz² is −0.09, with z along the axis of Vzz; Ir2's d orbitals hold 8.10 electrons, and dxy + dx²−y² − (dxz + dyz)/2 − dz² is −0.06, with z along the axis of Vzz. These counts move charge from anions to cations, so they compare only between sites with like neighbours, and to about 0.03 electron. A positive imbalance makes Vzz more positive, but uneven p orbitals, which aren't counted, often outweigh it.", "The gradient at Ir1 and Ir2 is less sure than the known error says.", "At Y1, Y2 and Zr, a coarser mesh of k-points may change the gradient by up to a quarter, or by 0.04 × 10²¹ V/m² where it is small."]}, "run_times": {"this_property": ["r²SCAN single point with electric field gradients (8 atoms, 2,592 k-points): 74 s on 4 vCPUs (Intel Xeon).", "r²SCAN single point with electric field gradients on a coarser k-mesh as a check (8 atoms, 1,176 k-points): 57 s on 4 vCPUs (Intel Xeon).", "r²SCAN single point (8 atoms, 576 k-points): 20 s on 4 vCPUs (AMD EPYC).", "Together these used 10 vCPU-minutes."]}}